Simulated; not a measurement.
{"formula": "Ca2PtPuO6", "space_group": "C2/m", "property": "electric field gradients and quadrupole couplings", "method": {"name": "r²SCAN+U (U = 1 eV on Pu)", "program": "dft", "known_error": "In our tests on 74 crystals, none a known magnet or with a U, 83 quadrupole couplings lay typically 10% from the measured ones, but small ones can be far off, and in four salts with nearly degenerate d orbitals Fe's Mössbauer splittings were mostly 1.6 to 3 times too large."}, "notes": ["The gradients are for atoms at rest. Vzz is the tensor's principal value of largest size. A coupling is the size of eQVzz/h, for the isotope's tabulated quadrupole moment Q (Stone, IAEA, INDC(NDS)-0833, 2021). A site's number counts its element's sites in the structure's order.", "Spin–orbit coupling is left out, which can move the gradients at and beside Pt and Pu. In our tests it moved some heavy elements' by next to nothing, and Bi's in Bi₂Se₃ by over half.", "The gradients are those of the magnetic state, whose order, uneven filling of the orbitals or slight distortion can give a site a gradient or an asymmetry that the structure's symmetry forbids. Where it makes a site's atoms differ, the largest is given. An NQR line leaves out the hyperfine field of that order, which would split it.", "The remaining notes are on the crystal's structure and ground state.", "The ground state's two gaps alone don't show whether spin–orbit coupling has inverted the bands.", "With spin–orbit coupling a gap in r²SCAN+U is usually too narrow, unless the bands are inverted, so it needn't be nearer the real one than the gap without.", "r²SCAN+U can choose the wrong magnetic order, or give one to a crystal that really has none."], "caution": "The crystal's structure or ground state is in some doubt; see the notes after the results.", "structure": {"cell": {"a": 10.956, "b": 5.578, "c": 5.083, "beta": 114.62}, "sites": [["Ca", "4i", 0.2392, 0, 0.6947], ["Pt", "2a", 0, 0, 0], ["Pu", "2d", 0, 0.5, 0.5], ["O", "4i", 0.3276, 0, 0.1868], ["O", "8j", 0.0909, 0.2397, 0.3142]], "relaxed_in": "r²SCAN+U (U = 1 eV on Pu)", "starting_structure": "a calculated one from the Alexandria database"}, "values": {"sites": {"Ca": {"Vzz_1e21_V_per_m2": -4.3, "asymmetry": 0.48, "isotope": "43Ca", "quadrupole_coupling_size_MHz": 4.24, "highest_NQR_line_MHz": 0.887}, "Pt": {"Vzz_1e21_V_per_m2": null}, "Pu": {"Vzz_1e21_V_per_m2": null}, "O1": {"Vzz_1e21_V_per_m2": 4.15, "asymmetry": 0.35, "Vzz_axis": "towards a neighbouring Pu", "isotope": "17O", "quadrupole_coupling_size_MHz": 2.57, "highest_NQR_line_MHz": 0.753}, "O2": {"Vzz_1e21_V_per_m2": 6.91, "asymmetry": 0.45, "Vzz_axis": "towards a neighbouring Pt", "isotope": "17O", "quadrupole_coupling_size_MHz": 4.28, "highest_NQR_line_MHz": 1.24}}}, "ground_state": {"method": "r²SCAN+U", "program": "dft", "energy_above_hull_meV_per_atom": 124, "magnetic_order": "ferromagnetic", "kind_of_order_is_decided_in_this_method": false}, "notes_on_the_results": {"notes": ["In 10²¹ V/m², Vzz comes out as +10.1 (asymmetry 0.09) at Pt. That isn't given as a value, since it's what is left of large parts that cancel, on which our codes have disagreed.", "In 10²¹ V/m², Vzz comes out as +70.0 (asymmetry 0.73) at Pu. That isn't given as a value, since the f shell may be partly filled, and this calculation can't be relied on for which of its orbitals are filled.", "By Löwdin's projections, O1's p orbital along the axis of Vzz holds 1.48 electrons, and the two across it 1.61 each on average; O2's p orbital along the axis of Vzz holds 1.53 electrons, and the two across it 1.68 each on average. These counts move charge from anions to cations, so they compare only between sites with like neighbours, and to about 0.03 electron. In our tests an imbalance of under 0.2 electron followed the gradient poorly.", "The remaining notes are on the crystal's structure and ground state.", "The ground state's moments on plutonium are the spins alone, without the orbital moments that spin–orbit coupling brings. The real moments on plutonium, and their order, may be quite different, or they may vanish.", "The magnetic order is undecided, since the lowest states are too close to rank with confidence.", "The gap depends on the order: in r²SCAN+U and on the same k-points, another state, with opposed spins and no net moment, has a gap that is 0.34 eV wider.", "The electrons with a U may settle in several states, and this is the lowest that a search found in this cell."]}, "run_times": {"this_property": ["r²SCAN+U single point with electric field gradients (10 atoms, 294 k-points, spin-polarised): 21 s on 16 vCPUs (Intel Xeon).", "r²SCAN+U single point (10 atoms, 294 k-points, spin-polarised): 36 s on 16 vCPUs (Intel Xeon).", "Together these used 15 vCPU-minutes."]}}